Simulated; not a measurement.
{"formula": "BaSnS3", "space_group": "Pnma", "property": "point defect", "of": {"defect": "Sn on Ba's site"}, "method": {"name": "DD-RSH-CAM supercell at one k-point, with the atoms held where r²SCAN+rVV10 left them after a search in PBEsol, and corrected for its size", "program": "VASP 6.6.1, with our DFT code for the band gap and the permittivities, and pydefect 0.10.1 for the correction"}, "notes": ["Charges from +2 to 0 were calculated, in a supercell of 80 atoms whose images lie 11.6 Å apart. There, at one mean-value k-point, away from Γ, VASP relaxed ten defect structures with PBEsol, and then, with r²SCAN+rVV10, the best at each charge that the defect held. A relaxation stops, often at its first step in the second functional, once it is predicted to gain under 4 meV more in the first or 8 meV in the second, and that gain is counted. One that runs out of steps may have up to 50 meV left. The size correction (after Kumagai and Oba) uses a static permittivity of 12 to 20 by axis.", "Only the nearest neighbours are listed, so longer bonds may be left out.", "The remaining notes are on the crystal's structure and ground state.", "The gap in r²SCAN+rVV10 is typically 20 to 30% too narrow, by our tests."], "caution": "Some of these results are doubtful; see the notes after them.", "values": {"host_band_gap_eV": 2.02, "stable_charges": [0], "further_charges_may_be_stable": true, "transition_levels": []}, "structure": {"cell": {"a": 8.533, "b": 3.933, "c": 14.56}, "sites": [["Ba", "4c", 0.0775, 0.25, 0.174], ["Sn", "4c", 0.3322, 0.25, 0.9427], ["S", "4c", 0.21, 0.25, 0.7903], ["S", "4c", 0.3387, 0.25, 0.5025], ["S", "4c", 0.4719, 0.25, 0.1011]], "relaxed_in": "r²SCAN+rVV10", "starting_structure": "a calculated one from the Materials Project"}, "ground_state": {"method": "r²SCAN+rVV10", "program": "our DFT code", "energy_above_hull_meV_per_atom": 0, "magnetic_order": "none"}, "notes_on_the_results": {"notes": ["VASP then ran DD-RSH-CAM on one of the defect's structures and on the perfect cell, with the atoms held. Those are the states that were stable in r²SCAN or might become so, and the hybrid hasn't tested any other charge. The valence-band top is the perfect cell's highest level, moved by r²SCAN's step from its k-point to the true top, and the gap of 2.0 eV is DD-RSH-CAM's by our DFT code. These values leave out spin–orbit coupling, which hardly changes the ground state's gap. DD-RSH-CAM's share of exact exchange falls from 100% at short range to 15% at long range, which is the inverse of the crystal's electronic permittivity, and is half way between at 0.4 Å.", "The defect is neutral at every Fermi level, with no level found in the gap. No positive state was found to be stable in the gap. No negative state was found to be stable in the gap.", "Counting from the valence-band top, the study from r²SCAN+rVV10's energies, in HSE06's gap of 1.7 eV, has no level in the gap.", "At a charge of 0, it has 6 S at 2.69 to 3.43 Å, where Ba had 9 S at 3.17 to 3.53 Å (of which 3 S are now 3.56 to 4.18 Å away), and lies 0.6 Å off the site.", "No run was made at a negative charge, since the search stops where PBEsol shows no level of the defect's own for more electrons, so such a state isn't ruled out."], "on_the_method": {"known_error": "This sort of defect wasn't checked systematically, but donors' levels deeper than 0.1 eV were 0.4 eV from measured ones on average, and anion vacancies' 0.2 eV."}}, "run_times": {"this_property": ["Our DFT code, r²SCAN DFPT permittivity and Born charges with their ground state (20 atoms, 48 k-points, further k-points of its own for the field's response): 30 s on 16 vCPUs (AMD EPYC).", "Our DFT code, RPA@r²SCAN dielectric matrix at one q-point with its ground state (20 atoms, 2 k-points, 2,038 empty bands, 150 eV screening cutoff): 1.7 min on 16 vCPUs (AMD EPYC).", "Our DFT code, DD-RSH-CAM single point (20 atoms, 32 k-points): 1.9 min on 32 vCPUs (Intel Xeon).", "Our DFT code, DD-RSH-CAM's screened stand-in single point with band energies (20 atoms, 32 k-points, bands at 4 k-points): 3.8 min on 32 vCPUs (Intel Xeon).", "Our DFT code, r²SCAN single point, 2 runs (20 atoms): 16 s (20 k-points) and 21 s (84 k-points) on 4 vCPUs (AMD EPYC).", "Our DFT code, r²SCAN single point with band energies, 2 runs (20 atoms, 20 k-points): 7 s (bands at 25 k-points) and 12 s (bands at 46 k-points) on 16 vCPUs (AMD EPYC).", "Our DFT code, r²SCAN single point with band energies (20 atoms, 20 k-points, bands at 7 k-points): 9 s on 4 vCPUs (AMD EPYC).", "Our DFT code, HSE06 single point with band energies (20 atoms, 32 k-points, bands at 4 k-points): 2.7 min on 32 vCPUs (AMD EPYC).", "Our DFT code, r²SCAN single point with band energies (20 atoms, 42 k-points, bands at 4 k-points): 19 s on 4 vCPUs (AMD EPYC).", "Our DFT code, r²SCAN DFPT Γ-point phonons, permittivity and Born charges with their ground state (20 atoms, 48 k-points, further k-points of its own for the field's response): 87 s on 16 vCPUs (AMD EPYC).", "pydefect, finite-size charge corrections, 5 runs: 2 s each on 4 vCPUs (AMD EPYC), summing to 10 s.", "Its runs, timed or not, include those on the perfect crystal, and the semilocal search for the defect's structures."]}}